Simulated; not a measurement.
{"formula": "La8CoIr2", "space_group": "C2/m", "property": "magnetic ground state among collinear orders", "method": {"name": "r²SCAN", "program": "dft", "known_error": "On metals of V to Ni other than oxides and halides in our tests, it told rightly whether a magnet has a net moment or is an antiferromagnet in 82 of 96, made strong magnets' net moments 14% too large on average, and gave moments to 13 of 22 that have no magnetic order. Its competing phases and elements may have used any of our builds. Put on one zero, their energies agreed within 0.13 meV per atom in nine of ten, but about one magnetic run in fifty ended in another state."}, "notes": ["The values leave out spin–orbit coupling.", "r²SCAN puts the magnetic metals Cr, Fe and Co too low in energy beside many of their compounds, so one that has been made can seem unstable, most of all where that element is among its competing phases."], "values": {"magnetic_order": "none", "kind_of_order_is_decided_in_this_method": true, "net_moment_μB_per_formula_unit": 0.0}, "structure": {"cell": {"a": 12.509, "b": 8.876, "c": 6.68, "beta": 103.28}, "sites": [["La", "4i", 0.1529, 0, 0.8044], ["La", "4i", 0.4143, 0, 0.2303], ["La", "8j", 0.1312, 0.2042, 0.2872], ["Co", "2a", 0, 0, 0], ["Ir", "4i", 0.3127, 0, 0.5631]], "relaxed_in": "r²SCAN", "starting_structure": "a calculated one from the Alexandria database"}, "ground_state": {"method": "r²SCAN", "program": "dft", "energy_above_hull_meV_per_atom": 55}, "notes_on_the_results": {"notes": ["No lower state came from starting with parallel or opposed spins."]}}